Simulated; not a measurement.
{"series": "Responses to fields and strains: Hf0.25Zr0.75O2 with 2n Y on cation sites and n anion vacancies, in a cell of 32 formula units, stress-free", "what_changes": "the number n", "about": "These values are gathered from the members' own records, and the series may have further members that aren't given here. A pair of members is compared in the methods that have both. The methods disagree on it if two put it in opposite orders, each by more than any stated margin, and it's otherwise too close to tell if one is within that margin. Signs are counted likewise. A percentage is null where the mean size is within the margin. Agreement between methods doesn't show that they're right.", "quantities": [{"quantity": "the polar phase's mean static permittivity", "methods_and_checks": ["DFT, for one domain at 0 K, from structures that the learned potential PET-MAD proposed. Each functional has its own relaxations. Against measurements, the static permittivity of stress-free cells in r²SCAN+rVV10 had errors of −31 to +145% (8 values) in HfO2 and its alloys and −11 to +27% (6 values) in ZrO2 and its alloys."], "members": [{"member": "n = 0 (Zr24Hf8O64)", "r²SCAN+rVV10": 23.9, "r²SCAN": 24.7, "PBEsol": 25.3, "LDA": 23.6, "HSE06": 23.7}, {"member": "n = 1 (Zr23Hf7Y2O63)", "r²SCAN+rVV10": 24.1, "r²SCAN": 24.8, "PBEsol": 25.4, "LDA": 23.9, "HSE06": 23.9}, {"member": "n = 2 (Zr21Hf7Y4O62)", "note": "Its own record lists a doubt. Of two searches for the stress-free polar phase, before any neutral vacancy was added, the less distorted cell was kept, which lay 18% of the way to another phase or variant. The other, at 44%, was 23 meV per formula unit lower in r²SCAN+rVV10.", "r²SCAN+rVV10": 25.2, "r²SCAN": 25.6, "PBEsol": 26.5, "LDA": 26.2, "HSE06": 24.5}], "agreement": {"margin": 0.2, "all methods": {"on_each_member's_sign": {"agree": 3, "disagree": 0}, "on_each_pair's_order": {"agree": 2, "disagree": 0, "too_close_to_tell": 1}}, "r²SCAN against r²SCAN+rVV10": {"on_each_member's_sign": {"agree": 3, "disagree": 0}, "on_each_pair's_order": {"agree": 2, "disagree": 0, "too_close_to_tell": 1}, "mean_difference": 0.633, "mean_absolute_difference_as_percent_of_the_mean_size": 2.6, "mean_absolute_difference_in_changes_between_members_as_percent_of_their_mean_size": 30.8}, "PBEsol against r²SCAN+rVV10": {"on_each_member's_sign": {"agree": 3, "disagree": 0}, "on_each_pair's_order": {"agree": 2, "disagree": 0, "too_close_to_tell": 1}, "mean_difference": 1.33, "mean_absolute_difference_as_percent_of_the_mean_size": 5.5, "mean_absolute_difference_in_changes_between_members_as_percent_of_their_mean_size": 7.7}, "LDA against r²SCAN+rVV10": {"on_each_member's_sign": {"agree": 3, "disagree": 0}, "on_each_pair's_order": {"agree": 2, "disagree": 0, "too_close_to_tell": 1}, "mean_difference": 0.167, "mean_absolute_difference_as_percent_of_the_mean_size": 2.0, "mean_absolute_difference_in_changes_between_members_as_percent_of_their_mean_size": 100.0}, "HSE06 against r²SCAN+rVV10": {"on_each_member's_sign": {"agree": 3, "disagree": 0}, "on_each_pair's_order": {"agree": 2, "disagree": 0, "too_close_to_tell": 1}, "mean_difference": -0.367, "mean_absolute_difference_as_percent_of_the_mean_size": 1.5, "mean_absolute_difference_in_changes_between_members_as_percent_of_their_mean_size": 38.5}}}, {"quantity": "the polar phase's e33, in C/m²", "methods_and_checks": ["DFT, for one domain at 0 K, from structures that the learned potential PET-MAD proposed. Each functional has its own relaxations. Signs are for an axis along the polarisation, as counted from the fluorite structure. This quantity wasn't checked against measurements in HfO2 or ZrO2."], "members": [{"member": "n = 0 (Zr24Hf8O64)", "r²SCAN+rVV10": -1.59, "r²SCAN": -1.43, "PBEsol": -1.5, "LDA": -1.69, "HSE06": -1.38}, {"member": "n = 1 (Zr23Hf7Y2O63)", "r²SCAN+rVV10": -1.48, "r²SCAN": -1.28, "PBEsol": -1.36, "LDA": -1.58, "HSE06": -1.2}, {"member": "n = 2 (Zr21Hf7Y4O62)", "note": "Its own record lists a doubt. Of two searches for the stress-free polar phase, before any neutral vacancy was added, the less distorted cell was kept, which lay 18% of the way to another phase or variant. The other, at 44%, was 23 meV per formula unit lower in r²SCAN+rVV10.", "r²SCAN": -0.76, "PBEsol": -0.83, "LDA": -0.8, "HSE06": -0.69}]}, {"quantity": "the polar phase's d33 with its plane clamped, in pm/V", "methods_and_checks": ["DFT, for one domain at 0 K, from structures that the learned potential PET-MAD proposed. Each functional has its own relaxations. Signs are for an axis along the polarisation, as counted from the fluorite structure. This quantity wasn't checked against measurements in HfO2 or ZrO2."], "members": [{"member": "n = 0 (Zr24Hf8O64)", "r²SCAN+rVV10": -4.15, "r²SCAN": -3.69, "PBEsol": -4.05, "LDA": -4.45, "HSE06": -3.43}, {"member": "n = 1 (Zr23Hf7Y2O63)", "r²SCAN+rVV10": -3.99, "r²SCAN": -3.43, "PBEsol": -3.78, "LDA": -4.24, "HSE06": -3.08}, {"member": "n = 2 (Zr21Hf7Y4O62)", "note": "Its own record lists a doubt. Of two searches for the stress-free polar phase, before any neutral vacancy was added, the less distorted cell was kept, which lay 18% of the way to another phase or variant. The other, at 44%, was 23 meV per formula unit lower in r²SCAN+rVV10.", "r²SCAN": -2.01, "PBEsol": -2.26, "LDA": -2.02, "HSE06": -1.78}]}, {"quantity": "the tetragonal phase's mean static permittivity", "methods_and_checks": ["DFT, for one domain at 0 K, from structures that the learned potential PET-MAD proposed. Each functional has its own relaxations. Against measurements, the static permittivity of stress-free cells in r²SCAN+rVV10 had errors of −31 to +145% (8 values) in HfO2 and its alloys and −11 to +27% (6 values) in ZrO2 and its alloys."], "members": [{"member": "n = 0 (Zr24Hf8O64)", "r²SCAN+rVV10": 53.5, "r²SCAN": 65.2, "PBEsol": 56.6, "LDA": 42.8, "HSE06": 56.9}, {"member": "n = 1 (Zr23Hf7Y2O63)", "r²SCAN+rVV10": 45.1, "r²SCAN": 55.7, "PBEsol": 47.3, "LDA": 37.5, "HSE06": 47.9}, {"member": "n = 2 (Zr21Hf7Y4O62)", "note": "In r²SCAN+rVV10, r²SCAN, PBEsol and HSE06 the tetragonal cell has distorted with the cell's own period, and only 67 to 76% of the Hf and Zr that could have eight bonds keep them. That can halve its permittivity.", "r²SCAN+rVV10": 33.0, "r²SCAN": 34.8, "PBEsol": 35.3, "LDA": 32.6, "HSE06": 34.4}], "agreement": {"margin": 0.4, "all methods": {"on_each_member's_sign": {"agree": 3, "disagree": 0}, "on_each_pair's_order": {"agree": 3, "disagree": 0}}, "r²SCAN against r²SCAN+rVV10": {"on_each_member's_sign": {"agree": 3, "disagree": 0}, "on_each_pair's_order": {"agree": 3, "disagree": 0}, "mean_difference": 8.03, "mean_absolute_difference_as_percent_of_the_mean_size": 18.3, "mean_absolute_difference_in_changes_between_members_as_percent_of_their_mean_size": 48.3}, "PBEsol against r²SCAN+rVV10": {"on_each_member's_sign": {"agree": 3, "disagree": 0}, "on_each_pair's_order": {"agree": 3, "disagree": 0}, "mean_difference": 2.53, "mean_absolute_difference_as_percent_of_the_mean_size": 5.8, "mean_absolute_difference_in_changes_between_members_as_percent_of_their_mean_size": 4.4}, "LDA against r²SCAN+rVV10": {"on_each_member's_sign": {"agree": 3, "disagree": 0}, "on_each_pair's_order": {"agree": 3, "disagree": 0}, "mean_difference": -6.23, "mean_absolute_difference_as_percent_of_the_mean_size": 14.2, "mean_absolute_difference_in_changes_between_members_as_percent_of_their_mean_size": 50.2}, "HSE06 against r²SCAN+rVV10": {"on_each_member's_sign": {"agree": 3, "disagree": 0}, "on_each_pair's_order": {"agree": 3, "disagree": 0}, "mean_difference": 2.53, "mean_absolute_difference_as_percent_of_the_mean_size": 5.8, "mean_absolute_difference_in_changes_between_members_as_percent_of_their_mean_size": 9.8}}}, {"quantity": "the monoclinic phase's mean static permittivity", "methods_and_checks": ["DFT, for one domain at 0 K, from structures that the learned potential PET-MAD proposed. Each functional has its own relaxations. Against measurements, the static permittivity of stress-free cells in r²SCAN+rVV10 had errors of −31 to +145% (8 values) in HfO2 and its alloys and −11 to +27% (6 values) in ZrO2 and its alloys."], "members": [{"member": "n = 0 (Zr24Hf8O64)", "r²SCAN+rVV10": 19.1, "r²SCAN": 19.5, "PBEsol": 20.0, "LDA": 19.0, "HSE06": 18.7}, {"member": "n = 1 (Zr23Hf7Y2O63)", "r²SCAN+rVV10": 18.7, "r²SCAN": 19.1, "PBEsol": 19.6, "LDA": 18.5, "HSE06": 18.4}, {"member": "n = 2 (Zr21Hf7Y4O62)", "r²SCAN+rVV10": 18.7, "r²SCAN": 19.1, "PBEsol": 19.6, "LDA": 18.5, "HSE06": 18.4}], "agreement": {"margin": 0.2, "all methods": {"on_each_member's_sign": {"agree": 3, "disagree": 0}, "on_each_pair's_order": {"agree": 2, "disagree": 0, "too_close_to_tell": 1}}, "r²SCAN against r²SCAN+rVV10": {"on_each_member's_sign": {"agree": 3, "disagree": 0}, "on_each_pair's_order": {"agree": 2, "disagree": 0, "too_close_to_tell": 1}, "mean_difference": 0.4, "mean_absolute_difference_as_percent_of_the_mean_size": 2.1, "mean_absolute_difference_in_changes_between_members_as_percent_of_their_mean_size": 0.0}, "PBEsol against r²SCAN+rVV10": {"on_each_member's_sign": {"agree": 3, "disagree": 0}, "on_each_pair's_order": {"agree": 2, "disagree": 0, "too_close_to_tell": 1}, "mean_difference": 0.9, "mean_absolute_difference_as_percent_of_the_mean_size": 4.8, "mean_absolute_difference_in_changes_between_members_as_percent_of_their_mean_size": 0.0}, "LDA against r²SCAN+rVV10": {"on_each_member's_sign": {"agree": 3, "disagree": 0}, "on_each_pair's_order": {"agree": 2, "disagree": 0, "too_close_to_tell": 1}, "mean_difference": -0.167, "mean_absolute_difference_as_percent_of_the_mean_size": 0.9, "mean_absolute_difference_in_changes_between_members_as_percent_of_their_mean_size": 25.0}, "HSE06 against r²SCAN+rVV10": {"on_each_member's_sign": {"agree": 3, "disagree": 0}, "on_each_pair's_order": {"agree": 2, "disagree": 0, "too_close_to_tell": 1}, "mean_difference": -0.333, "mean_absolute_difference_as_percent_of_the_mean_size": 1.8, "mean_absolute_difference_in_changes_between_members_as_percent_of_their_mean_size": 25.0}}}]}